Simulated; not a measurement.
{"formula": "OsC3O3I2", "space_group": "C2/m", "property": "effective masses", "method": {"name": "r²SCAN+rVV10 without spin–orbit coupling or phonons, as the bare bands' conductivity masses, averaged over each edge's carriers at 300 K", "program": "The DFT code and BoltzTraP2 26.3.1"}, "notes": ["A carrier's mass is the harmonic mean over directions.", "The distance to the next band is the least at one k-point, among the states within 0.1 eV of the edge.", "Spin–orbit coupling on its heavy atoms can change the masses markedly.", "Coordinates of k are in the reciprocal axes of the conventional cell.", "The remaining notes are on the crystal's structure and ground state.", "In a crystal of molecules, the gap in r²SCAN+rVV10 was typically 35 to 45% narrower than by G₀W₀ in our tests.", "With spin–orbit coupling a gap in r²SCAN+rVV10 is usually too narrow, so it needn't be nearer the real one than the gap without."], "caution": "Some of these results are doubtful; see the notes after them.", "structure": {"cell": {"a": 10.949, "b": 7.734, "c": 9.567, "beta": 107.82}, "sites": [["Os", "4i", 0.07, 0, 0.2264], ["C", "4i", 0.242, 0, 0.2202], ["C", "8j", 0.0986, 0.1819, 0.365], ["O", "4i", 0.3468, 0, 0.2227], ["O", "8j", 0.1118, 0.2969, 0.4429], ["I", "4g", 0, 0.2411, 0], ["I", "4i", 0.1798, 0, 0.7617]], "relaxed_in": "r²SCAN+rVV10", "starting_structure": "a calculated one from the Materials Project"}, "values": {"electron_mass_mₑ": 3.7, "electron_masses_by_direction_mₑ": {"along b": 2.0, "at 3° from a": 4.2, "at 3° from the normal to the ab plane": 11}, "electron_density_of_states_mass_mₑ": 5.1, "effective_density_of_conduction_states_at_300_K_per_cm3": 2.9e+20, "conduction_bottom_at": "near k = (0, 0.37, 0.5)", "distance_to_the_next_conduction_band_eV": 0.32, "hole_mass_mₑ": 6.5, "hole_masses_by_direction_mₑ": {"at 6° from a": 3.2, "along b": 10, "at 6° from the normal to the ab plane": 19}, "hole_density_of_states_mass_mₑ": 9.7, "effective_density_of_valence_states_at_300_K_per_cm3": 7.6e+20, "valence_top_at": "zone-boundary point k = (1, 0, 0)", "distance_to_the_next_valence_band_eV": 0.0}, "ground_state": {"method": "r²SCAN+rVV10", "program": "dft", "energy_above_hull_meV_per_atom": 39, "magnetic_order": "none"}, "notes_on_the_results": {"notes": ["With spin–orbit coupling the valence top is at Γ, so the holes' masses may differ from these."], "on_the_method": {"known_error": "We have no test on crystals of molecules or on bands as narrow as its electrons' and holes', whose masses depend strongly on the functional, and whose real carriers often hop as small polarons."}}, "run_times": {"this_property": ["r²SCAN+rVV10 single point with band energies, 5 runs (18 atoms, 30 k-points): from 9 s (bands at 46 k-points) to 26 s (bands at 320 k-points) on 16 vCPUs (AMD EPYC), summing to 89 s.", "r²SCAN+rVV10 single point with band energies (18 atoms, 30 k-points, bands at 2 k-points): 12 s on 4 vCPUs (AMD EPYC).", "BoltzTraP2, band interpolation and Boltzmann transport (18 atoms, 7 bands, 365 irreducible k-points): 5 s on 4 vCPUs (AMD EPYC).", "Together these used 25 vCPU-minutes."]}}